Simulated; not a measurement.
{"material": "amorphous LaNbO₄ on Si", "family": "amorphous insulators on silicon, germanium and other cubic channels", "design": {"channel": "Si", "host": "Nb", "guest": "La", "share": 0.5, "nitrogen": 0}, "what": "one cell of amorphous LaNbO₄", "formula": "La16Nb16O64", "method": "Quenched from the melt with the learned potential PET-MAD, which also gave the vibrations, and relaxed with its cell in r²SCAN (our DFT code). The gap with vibrations is from one snapshot, so its difference from the gap at rest is noisy. A gap is at Γ. It passes over one filled level for every 20 anions, and up to as many empty ones that are spread over fewer than ten atoms. Our DFT code is version 0.2.0, and VASP is version 6.6.1, in our patched build r10. PET-MAD gives forces in two ways, as the gradient of its energy and by a quicker direct prediction, which needn't agree with it. This cell was quenched with the gradient, and the glasses in the method's own check against measurements with the direct forces. The optical permittivity is from r²SCAN in VASP.", "check_against_measurements": {"summary": "This method failed its check, against internal photoemission from one group on 12 channels and photoemission from seven groups on silicon. Between channels, a change in the insulator's conduction edge over the channel's valence edge was 0.68 eV off (root mean square), where 0.5 was allowed and predicting no change gives 0.70. A change of insulator was 0.69 eV off for electrons, against 0.64, and 0.87 for holes, against 0.92. Without silica, both were about twice as far off as predicting no change. Against internal photoemission, the conduction edges of insulators other than silica lay 0.5 eV too low on silicon, on average, and 0.5 eV too high on germanium. Barriers for holes were 0.7 eV too high on average, and Al₂O₃'s and HfO₂'s on silicon 0.9 to 2.3 eV too high. Nine of the alloy channels weren't compared, SiGe among them. The channel's gap, which the barrier for electrons subtracts, is unchecked, as are the density, the permittivity and the bonds.", "properties": {}}, "caveats": ["By our own rule, a cell is partly crystallised if its cations' strongest Bragg peak is over half a perfect crystal's. Glassy ones have 0.15 to 0.4 of it, and some lie between.", "The hybrid's gaps of these glasses can miss those of real films by about 2 eV either way. Silica's is 9.9 eV against a measured 8.9 (Afanas'ev and Stesmans, 2000)."], "quench_ps": 14.1, "partly_crystallised": false, "density_g_cm3": 5.109, "optical_permittivity_zz": 3.947, "gap_ev": {"r2scan": 3.951, "hse06": 5.037, "dielectric_dependent_pbe0": 5.84, "dielectric_dependent_pbe0_with_vibrations": 5.765}, "cations": {"La": {"anions_around": 7.0, "median_bond_angstrom": 2.511}, "Nb": {"anions_around": 5.125, "median_bond_angstrom": 1.921}}, "largest_force_left_ev_angstrom": 0.155, "structure_from_learned_potential": {"lattice_angstrom": [[11.468, 0.0, 0.0], [0.0, 11.468, 0.0], [0.0, 0.0, 11.468]], "sites_fractional": [["La", 0.5271, 0.0952, 0.1231], ["O", 0.4709, 0.5533, 0.9354], ["La", 0.9213, 0.1302, 0.0139], ["O", 0.2441, 0.5458, 0.6094], ["O", 0.4544, 0.6054, 0.4364], ["O", 0.9598, 0.1421, 0.4096], ["La", 0.5065, 0.8452, 0.7029], ["La", 0.2643, 0.8484, 0.2309], ["Nb", 0.9856, 0.9101, 0.7823], ["La", 0.0605, 0.5917, 0.7081], ["Nb", 0.3252, 0.6599, 0.5377], ["Nb", 0.5241, 0.8559, 0.357], ["Nb", 0.0811, 0.2494, 0.7511], ["O", 0.0733, 0.4927, 0.3885], ["O", 0.1507, 0.9105, 0.0698], ["O", 0.6072, 0.9513, 0.2613], ["O", 0.5046, 0.3004, 0.0693], ["O", 0.6903, 0.6389, 0.6548], ["La", 0.2258, 0.2674, 0.0452], ["O", 0.4606, 0.6335, 0.6498], ["O", 0.6812, 0.1921, 0.5041], ["O", 0.0859, 0.4297, 0.9979], ["O", 0.7047, 0.3621, 0.3195], ["O", 0.6813, 0.972, 0.7288], ["O", 0.4625, 0.7492, 0.2476], ["O", 0.2893, 0.7143, 0.0554], ["La", 0.3743, 0.5235, 0.2614], ["O", 0.9194, 0.4549, 0.1653], ["O", 0.3062, 0.8034, 0.6057], ["Nb", 0.594, 0.5857, 0.5368], ["O", 0.4286, 0.2703, 0.6625], ["O", 0.3348, 0.1402, 0.1869], ["O", 0.5475, 0.5436, 0.1493], ["O", 0.2368, 0.3369, 0.2684], ["O", 0.907, 0.9872, 0.1916], ["La", 0.0219, 0.3181, 0.3021], ["O", 0.9178, 0.6936, 0.3223], ["O", 0.903, 0.0486, 0.8131], ["O", 0.3884, 0.8278, 0.8677], ["O", 0.3955, 0.925, 0.0778], ["Nb", 0.3691, 0.1641, 0.7591], ["O", 0.2514, 0.6781, 0.3849], ["O", 0.3842, 0.9273, 0.3919], ["O", 0.045, 0.2128, 0.1453], ["La", 0.8408, 0.7257, 0.5324], ["O", 0.712, 0.0888, 0.9926], ["O", 0.612, 0.4239, 0.5509], ["La", 0.2223, 0.986, 0.5537], ["O", 0.0144, 0.9586, 0.6289], ["O", 0.896, 0.8596, 0.9405], ["Nb", 0.9535, 0.9938, 0.3462], ["O", 0.7882, 0.6943, 0.0612], ["O", 0.1352, 0.8811, 0.8339], ["O", 0.6517, 0.7647, 0.8726], ["O", 0.1219, 0.683, 0.2084], ["O", 0.3884, 0.0179, 0.6727], ["O", 0.5873, 0.8075, 0.5024], ["La", 0.7421, 0.549, 0.2261], ["O", 0.5187, 0.1791, 0.321], ["O", 0.4355, 0.3649, 0.3882], ["O", 0.5933, 0.3948, 0.8415], ["O", 0.7302, 0.4513, 0.0402], ["Nb", 0.5724, 0.4309, 0.0005], ["O", 0.9468, 0.2527, 0.6603], ["Nb", 0.6668, 0.0943, 0.8345], ["Nb", 0.8027, 0.7239, 0.8994], ["Nb", 0.1888, 0.5886, 0.0086], ["O", 0.8887, 0.3346, 0.9151], ["La", 0.4965, 0.7288, 0.0281], ["O", 0.0803, 0.1932, 0.9034], ["O", 0.1248, 0.3993, 0.7474], ["La", 0.8335, 0.0951, 0.5969], ["O", 0.9008, 0.5331, 0.6184], ["La", 0.9711, 0.7919, 0.1241], ["La", 0.7746, 0.416, 0.7257], ["O", 0.2571, 0.1501, 0.4351], ["O", 0.2288, 0.585, 0.856], ["Nb", 0.2751, 0.9176, 0.9532], ["O", 0.3209, 0.2911, 0.8629], ["O", 0.0968, 0.9162, 0.3553], ["O", 0.0535, 0.7069, 0.5233], ["O", 0.2017, 0.1552, 0.6862], ["O", 0.282, 0.4763, 0.084], ["O", 0.8459, 0.9288, 0.4463], ["Nb", 0.9264, 0.4663, 0.9994], ["O", 0.5084, 0.1141, 0.8591], ["O", 0.7275, 0.2101, 0.7471], ["O", 0.0215, 0.6364, 0.9892], ["Nb", 0.3441, 0.2256, 0.328], ["Nb", 0.072, 0.6474, 0.3691], ["La", 0.3845, 0.4601, 0.768], ["O", 0.9056, 0.7649, 0.7436], ["O", 0.2871, 0.0688, 0.9135], ["O", 0.8478, 0.5624, 0.8653], ["O", 0.6995, 0.6196, 0.4164], ["Nb", 0.6001, 0.2963, 0.4167]]}, "structure_after_r2scan": {"lattice_angstrom": [[10.879, 0.273, -0.255], [0.273, 11.912, -0.143], [-0.255, -0.143, 11.884]], "sites_fractional": [["La", 0.5355, 0.0882, 0.102], ["O", 0.4239, 0.5407, 0.9448], ["La", 0.9715, 0.1105, 0.0234], ["O", 0.2279, 0.5702, 0.6087], ["O", 0.4554, 0.6103, 0.4428], ["O", 0.9756, 0.1687, 0.4153], ["La", 0.5193, 0.8174, 0.7194], ["La", 0.2422, 0.8888, 0.2051], ["Nb", 0.9443, 0.8721, 0.8072], ["La", 0.0272, 0.5633, 0.6927], ["Nb", 0.3222, 0.6674, 0.5393], ["Nb", 0.5364, 0.8667, 0.3142], ["Nb", 0.1308, 0.2427, 0.7604], ["O", 0.0708, 0.5192, 0.3434], ["O", 0.1465, 0.9653, 0.0434], ["O", 0.6403, 0.9191, 0.2096], ["O", 0.4707, 0.3087, 0.069], ["O", 0.6813, 0.6819, 0.6301], ["La", 0.232, 0.3064, 0.0473], ["O", 0.4593, 0.6149, 0.6499], ["O", 0.7074, 0.2006, 0.5094], ["O", 0.0644, 0.4386, 0.9687], ["O", 0.7638, 0.3618, 0.335], ["O", 0.6849, 0.9266, 0.784], ["O", 0.4446, 0.7553, 0.2389], ["O", 0.2487, 0.7403, 0.0426], ["La", 0.36, 0.5368, 0.2684], ["O", 0.918, 0.4474, 0.1646], ["O", 0.3327, 0.8175, 0.5848], ["Nb", 0.6025, 0.5747, 0.5389], ["O", 0.4631, 0.2693, 0.6842], ["O", 0.3464, 0.1534, 0.1772], ["O", 0.5278, 0.5436, 0.1478], ["O", 0.2578, 0.3546, 0.2619], ["O", 0.949, 0.0085, 0.2017], ["La", 0.0243, 0.334, 0.3017], ["O", 0.8765, 0.6996, 0.3138], ["O", 0.897, 0.0283, 0.8404], ["O", 0.3832, 0.8078, 0.8625], ["O", 0.3972, 0.9243, 0.0598], ["Nb", 0.4116, 0.158, 0.7654], ["O", 0.2379, 0.6782, 0.3906], ["O", 0.4069, 0.9683, 0.3381], ["O", 0.0596, 0.2413, 0.1425], ["La", 0.8098, 0.7711, 0.5069], ["O", 0.7403, 0.0732, 0.0155], ["O", 0.6281, 0.4183, 0.5523], ["La", 0.3109, 0.0178, 0.5241], ["O", 0.9091, 0.8952, 0.6539], ["O", 0.8551, 0.8403, 0.9513], ["Nb", 0.9875, 0.0262, 0.3545], ["O", 0.7411, 0.6856, 0.0746], ["O", 0.1117, 0.8668, 0.8339], ["O", 0.634, 0.7079, 0.8702], ["O", 0.0772, 0.7757, 0.2427], ["O", 0.454, 0.0242, 0.6738], ["O", 0.6073, 0.8438, 0.456], ["La", 0.738, 0.5432, 0.2283], ["O", 0.564, 0.1919, 0.3018], ["O", 0.4763, 0.3789, 0.3659], ["O", 0.5737, 0.3977, 0.8556], ["O", 0.7115, 0.433, 0.0559], ["Nb", 0.5444, 0.4297, 0.0091], ["O", 0.9784, 0.2175, 0.6898], ["Nb", 0.7049, 0.0617, 0.8577], ["Nb", 0.7944, 0.6847, 0.9192], ["Nb", 0.1521, 0.6137, 0.0007], ["O", 0.8655, 0.2877, 0.9409], ["La", 0.4819, 0.7176, 0.0273], ["O", 0.1045, 0.2025, 0.9082], ["O", 0.1495, 0.3898, 0.7224], ["La", 0.8561, 0.0892, 0.6062], ["O", 0.8705, 0.4651, 0.6489], ["La", 0.8852, 0.8187, 0.1511], ["La", 0.7487, 0.364, 0.7394], ["O", 0.3138, 0.186, 0.428], ["O", 0.1822, 0.5907, 0.8513], ["Nb", 0.2683, 0.9165, 0.9324], ["O", 0.3145, 0.2768, 0.8529], ["O", 0.1472, 0.9702, 0.3852], ["O", 0.016, 0.6953, 0.5134], ["O", 0.2396, 0.1464, 0.6746], ["O", 0.2345, 0.5158, 0.1045], ["O", 0.8766, 0.9513, 0.4332], ["Nb", 0.9022, 0.4225, 0.0053], ["O", 0.5354, 0.1139, 0.8896], ["O", 0.7245, 0.1658, 0.7467], ["O", 0.9868, 0.6597, 0.0255], ["Nb", 0.3803, 0.2434, 0.3073], ["Nb", 0.0518, 0.6693, 0.3624], ["La", 0.3618, 0.4591, 0.7646], ["O", 0.8988, 0.7133, 0.7867], ["O", 0.3027, 0.042, 0.8662], ["O", 0.829, 0.5242, 0.8897], ["O", 0.6943, 0.6053, 0.4178], ["Nb", 0.6408, 0.3018, 0.4088]]}, "run_times": ["r²SCAN and HSE06 on the channel's crystal in our DFT code (8 atoms): 26 s on 16 vCPUs (Intel Xeon).", "melt and quench of the insulator on the channel with PET-MAD, 10 runs (212 atoms): 579 to 1,297 s each on 16 vCPUs (AMD EPYC, Intel Xeon).", "r²SCAN relaxation of the stack in our DFT code, 10 runs (212 atoms): 162 to 468 s each on 16 vCPUs (AMD EPYC, Intel Xeon).", "melt, quench and vibrations of the glass with PET-MAD, on its energy's gradient, 6 runs (96 atoms): 1,839 to 2,223 s each on 4 vCPUs (Intel Xeon).", "r²SCAN relaxation of the glass in our DFT code, 6 runs (96 atoms): 202 to 1,079 s each on 16 vCPUs (AMD EPYC, Intel Xeon).", "levels of the glass in our DFT code, once with HSE06 and twice with dielectric-dependent PBE0, 6 runs (96 atoms): 278 to 300 s each on 16 vCPUs (AMD EPYC)."]}